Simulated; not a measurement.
{"material": "ZrO2, as a (101) film at +3% biaxial strain", "wanted": "its permittivity, stiffness and piezoelectric constants", "series": ["ZrO2, in a cell of 32 formula units, as a film at +3% strain: the film's plane changes", "Fluorite oxides, in a cell of 32 formula units, as a (101) film at +3% strain: the host changes", "ZrO2, in a cell of 32 formula units, as a (101) film: the strain changes"], "method": "Plane-wave PAW DFT in our DFT code, at 0 K, in a neutral periodic cell of 32 formula units, Zr32O64, with a smooth cutoff centred at 570 eV (510 in HSE06). Structures were searched with the learned potential PET-MAD, and relaxed on the forces of r²SCAN+rVV10. The film is a bulk cell with no surfaces, whose plane is held at this strain from the same composition's stress-free polar phase (positive is tensile). It can stretch and shear out of that plane. The other phases are clamped to that plane, each in the lowest of the orientations that fit it best. One that wasn't found may last in an orientation that fits less well. Values in r²SCAN, PBEsol and LDA are each relaxed again in that functional, on its own lattice. Gaps are between the last filled and the first empty level on four k-points that include Γ, after a search for lower electronic states, and HSE06's are on the r²SCAN+rVV10 structures. Optical permittivities and Born charges are by perturbation theory, on k-points that our DFT code refines. The ions' harmonic response, the stiffness and the Berry phases are by finite differences on the k-point (¼, ¼, ¼).", "definitions": "Permittivities are relative and at fixed strain, stiffnesses are at fixed field, and piezoelectric constants are the proper ones. All are those of one domain, with no part from moving walls, hopping defects or a change of phase. Axes 1, 2 and 3 are x, y and z, which lie along or near each cell's a, b and c. In the polar phase a is the long axis, and c points along the polarisation as counted from the fluorite structure. The tetragonal phase has a cell like the fluorite's, and its fourfold axis is that of its largest shift, which is usually a. d33f is along the normal of the film, with the plane across it clamped. A mean is a third of the trace. Stiffnesses are the slopes of the stress in the strained state, and C13 is that of σ3. The effective polar frequency is that at which one vibration with all the Born charges' strength would give the ions' part of the permittivity. The shifts are means along axis 3, for a field or a strain along it, and linearity is tested only there. Coordinations are Hoppe's effective ones.", "known_errors": ["Mean errors of r²SCAN+rVV10 against measurements at room temperature, with marks that were set beforehand: monoclinic and polar fluorites' static permittivity, 17% on 4 values (mark 25%); bulk yttria-stabilised zirconia's static permittivity, 21% on 4 values (mark 20%) and 44% on 1 change with doping, which misses; doped tetragonal and cubic films' static permittivity, 41% on 6 values (mark 25%), which misses; yttria-stabilised zirconia's optical permittivity, 9% on 1 value (mark 10%).", "For HfO2 and its alloys alone, the sizes were off by these amounts: static permittivity −31 to +145% (8 values).", "For ZrO2 and its alloys alone, the sizes were off by these amounts: static permittivity −11 to +27% (6 values); optical permittivity +9% (1 value).", "Laboratories differ by up to about half on these permittivities. Stiffnesses, piezoelectric constants, strained films and uncompensated vacancies weren't checked against measurements.", "Against denser k-meshes, in one or two doped cells, the semilocal permittivities, stiffnesses and e33 moved by 0.2% at most, and the shears' e by under 2%, but the one k-point splits tetragonal HfO2's two equal principal values by up to 6%.", "In 16 polar cells VASP, along our DFT code's patterns of shifts, differed on average by 2.9% in the ions' part of ε33, 3.7% in e33 and 0.6% in C33.", "In 3 doped hafnias, the standard deviation between two or three quasi-random arrangements was 0 to 2% in the monoclinic phase's mean static permittivity, 1 to 5% in the polar one's, 18 to 39% in the tetragonal one's and 7 to 43% in e33.", "In 5 doped zirconias, the standard deviation between two or three quasi-random arrangements was 0 to 1% in the monoclinic phase's mean static permittivity, 1 to 10% in the polar one's, 2 to 7% in the tetragonal one's and 3 to 32% in e33."], "doubts": ["Some of these results are doubtful; see the notes after them."], "phases": {"polar orthorhombic (Pca2₁)": {"mean_static_permittivity": {"r²SCAN+rVV10": 31.1, "r²SCAN": 34.9, "PBEsol": 33.1, "LDA": 29.6}, "static_permittivity_normal_to_the_film": {"r²SCAN+rVV10": 29.1, "r²SCAN": 34.5, "PBEsol": 30.6, "LDA": 27.1}, "static_permittivity_11_22_33": {"r²SCAN+rVV10": [22.0, 34.5, 36.9], "r²SCAN": [21.7, 36.4, 46.4], "PBEsol": [23.4, 37.1, 38.6], "LDA": [22.6, 33.4, 32.8]}, "mean_optical_permittivity": {"r²SCAN+rVV10": 5.05, "r²SCAN": 5.01, "PBEsol": 5.51, "LDA": 5.5}, "e33_C_per_m2": {"r²SCAN+rVV10": -2.49, "r²SCAN": -3.7, "PBEsol": -2.49, "LDA": -2.05}, "e31_C_per_m2": {"r²SCAN+rVV10": -4.16, "r²SCAN": -6.69, "PBEsol": -4.13, "LDA": -2.62}, "e32_C_per_m2": {"r²SCAN+rVV10": -2.83, "r²SCAN": -4.66, "PBEsol": -2.87, "LDA": -2.0}, "e15_C_per_m2": {"r²SCAN+rVV10": -0.36, "r²SCAN": -0.41, "PBEsol": -0.38, "LDA": -0.24}, "e24_C_per_m2": {"r²SCAN+rVV10": 0.82, "r²SCAN": 0.77, "PBEsol": 0.88, "LDA": 0.94}, "d33f_pm_per_V": {"r²SCAN+rVV10": -2.03, "r²SCAN": -1.74, "PBEsol": -1.81, "LDA": -1.28}, "C11_C22_C33_GPa": {"r²SCAN+rVV10": [228, 358, 356], "r²SCAN": [120, 305, 333], "PBEsol": [222, 343, 342], "LDA": [303, 383, 365]}, "C23_C13_C12_GPa": {"r²SCAN+rVV10": [96, 50, 49], "r²SCAN": [63, -1, -25], "PBEsol": [93, 52, 48], "LDA": [115, 87, 95]}, "C44_C55_C66_GPa": {"r²SCAN+rVV10": [72, 31, 90], "r²SCAN": [68, -31, 78], "PBEsol": [67, 25, 85], "LDA": [72, 53, 100]}, "gap_eV": {"r²SCAN+rVV10": 4.28, "r²SCAN": 4.34, "PBEsol": 3.75, "LDA": 3.73, "HSE06": 5.42}, "lattice_constants_A": {"r²SCAN+rVV10": [5.294, 5.213, 5.093], "r²SCAN": [5.316, 5.224, 5.101], "PBEsol": [5.276, 5.202, 5.079], "LDA": [5.227, 5.167, 5.044]}, "what_explains_them_in_r²SCAN+rVV10": {"angles_deg": [90.0, 93.1, 90.0], "volume_per_cation_site_A3": 35.08, "density_g_per_cm3": 5.832, "by_element": {"Zr": {"coordination": 6.5, "bond_A": 2.155, "bader_charge_e": 2.69, "mean_born_charge_e": 5.38, "shift_against_O_pm_per_MV_per_cm": 1.38, "shift_against_O_pm_per_percent_of_strain": -1.65}, "O": {"coordination": 3.3, "bond_A": 2.157, "bader_charge_e": -1.35, "mean_born_charge_e": -2.69}}, "mean_stress_in_the_plane_GPa": 8.8, "anions'_mean_polar_shift_A": 0.238, "effective_polar_frequency_per_cm": 265, "ions'_part_of_the_permittivity_33": {"linear": 31.8, "between fields of ±1 MV/cm": 32.1}, "with_the_ions_clamped": {"e33_C_per_m2": 0.61, "C33_GPa": 411}, "ions'_part_of_e33_C_per_m2": {"linear": -3.1, "between strains of ±0.5%": -3.11}}}, "tetragonal (P4₂/nmc)": {"orientation": "It has its fourfold axis at about 45° to the film's normal.", "mean_static_permittivity": {"r²SCAN+rVV10": 30.2, "r²SCAN": 27.8, "PBEsol": 29.4, "LDA": 30.4}, "static_permittivity_normal_to_the_film": {"r²SCAN+rVV10": 26.2, "r²SCAN": 25.4, "PBEsol": 25.9, "LDA": 25.7}, "static_permittivity's_principal_values": {"r²SCAN+rVV10": [18.9, 34.4, 37.2], "r²SCAN": [18.5, 31.9, 33.0], "PBEsol": [20.3, 32.5, 35.3], "LDA": [20.7, 33.1, 37.6]}, "mean_optical_permittivity": {"r²SCAN+rVV10": 5.02, "r²SCAN": 4.97, "PBEsol": 5.45, "LDA": 5.48}, "gap_eV": {"r²SCAN+rVV10": 4.56, "r²SCAN": 4.59, "PBEsol": 4.03, "LDA": 4.06, "HSE06": 5.68}, "lattice_constants_A": {"r²SCAN+rVV10": [5.078, 5.213, 5.228], "r²SCAN": [5.081, 5.224, 5.254], "PBEsol": [5.066, 5.202, 5.204], "LDA": [5.034, 5.167, 5.147]}, "share_of_Hf_and_Zr_with_eight_bonds_of_those_that_vacancies_allow": {"r²SCAN+rVV10": 0.5, "r²SCAN": 0.0, "PBEsol": 0.25, "LDA": 0.5}, "what_explains_them_in_r²SCAN+rVV10": {"angles_deg": [90.0, 94.1, 90.0], "volume_per_cation_site_A3": 34.51, "density_g_per_cm3": 5.929, "by_element": {"Zr": {"coordination": 6.4, "bond_A": 2.143, "bader_charge_e": 2.69, "mean_born_charge_e": 5.36, "shift_against_O_pm_per_MV_per_cm": 0.57}, "O": {"coordination": 3.2, "bond_A": 2.147, "bader_charge_e": -1.35, "mean_born_charge_e": -2.68}}, "mean_stress_in_the_plane_GPa": 3.7, "anions'_mean_tetragonal_shift_along_a_b_c_A": [0.02, 0.0, 0.3], "effective_polar_frequency_per_cm": 269, "ions'_part_of_the_permittivity_33": {"linear": 14.4, "between fields of ±1 MV/cm": 14.4}}}, "monoclinic (P2₁/c)": {"orientation": "It has its long axis (when stress-free) at about 45° to the film's normal, its twofold axis in the film's plane and the normal within its obtuse angle.", "mean_static_permittivity": {"r²SCAN+rVV10": 20.2, "r²SCAN": 20.5, "PBEsol": 21.0, "LDA": 19.8}, "static_permittivity_normal_to_the_film": {"r²SCAN+rVV10": 21.5, "r²SCAN": 21.7, "PBEsol": 22.1, "LDA": 20.9}, "static_permittivity's_principal_values": {"r²SCAN+rVV10": [17.3, 20.5, 22.7], "r²SCAN": [17.1, 21.2, 23.2], "PBEsol": [17.5, 21.5, 23.8], "LDA": [17.0, 20.1, 22.4]}, "mean_optical_permittivity": {"r²SCAN+rVV10": 5.01, "r²SCAN": 4.98, "PBEsol": 5.44, "LDA": 5.43}, "gap_eV": {"r²SCAN+rVV10": 4.55, "r²SCAN": 4.52, "PBEsol": 4.0, "LDA": 4.04, "HSE06": 5.65}, "lattice_constants_A": {"r²SCAN+rVV10": [5.034, 5.213, 5.149], "r²SCAN": [5.04, 5.224, 5.175], "PBEsol": [5.017, 5.202, 5.14], "LDA": [4.986, 5.167, 5.086]}, "what_explains_them_in_r²SCAN+rVV10": {"angles_deg": [90.0, 95.6, 90.0], "volume_per_cation_site_A3": 33.61, "density_g_per_cm3": 6.087, "by_element": {"Zr": {"coordination": 6.7, "bond_A": 2.131, "bader_charge_e": 2.68, "mean_born_charge_e": 5.33, "shift_against_O_pm_per_MV_per_cm": 0.54}, "O": {"coordination": 3.4, "bond_A": 2.128, "bader_charge_e": -1.34, "mean_born_charge_e": -2.66}}, "mean_stress_in_the_plane_GPa": -6.9, "effective_polar_frequency_per_cm": 354, "ions'_part_of_the_permittivity_33": {"linear": 13.1, "between fields of ±1 MV/cm": 13.1}}}}, "changes": {"from": "ZrO2, as a (101) film at 0% biaxial strain", "the polar phase's static permittivity normal to the film": {"r²SCAN+rVV10": 5.0, "r²SCAN": 9.7, "PBEsol": 5.5, "LDA": 3.6, "methods_agree_on_the_sign": "yes"}, "the polar phase's e33, in C/m²": {"r²SCAN+rVV10": -0.83, "r²SCAN": -2.21, "PBEsol": -0.93, "LDA": -0.27, "methods_agree_on_the_sign": "yes"}, "the polar phase's d33 with its plane clamped, in pm/V": {"r²SCAN+rVV10": 2.11, "r²SCAN": 2.8, "PBEsol": 2.23, "LDA": 2.21, "methods_agree_on_the_sign": "yes"}, "the tetragonal phase's static permittivity normal to the film, with its fourfold axis at about 45° to the film's normal": {"r²SCAN+rVV10": -14.4, "r²SCAN": -21.0, "PBEsol": -17.1, "LDA": -9.1, "methods_agree_on_the_sign": "yes"}}, "r²SCAN+rVV10_structure_of_the_polar_phase": {"cell_A": [[10.583, -0.001, -0.288], [0.0, 10.425, 0.0], [-0.274, -0.001, 10.182]], "fractional_positions": {"Zr": "0.9858 0.9901 0.0015; 0.9858 0.9901 0.5015; 0.0142 0.7530 0.7484; 0.0142 0.7530 0.2484; 0.9858 0.4901 0.0015; 0.9858 0.4901 0.5015; 0.0142 0.2530 0.7484; 0.0142 0.2530 0.2484; 0.7642 0.9971 0.7484; 0.7642 0.9970 0.2484; 0.7358 0.7598 0.0015; 0.7358 0.7598 0.5016; 0.7642 0.4970 0.7484; 0.7642 0.4971 0.2484; 0.7358 0.2598 0.0016; 0.7358 0.2598 0.5015; 0.4858 0.9901 0.0015; 0.4858 0.9901 0.5015; 0.5142 0.7530 0.7484; 0.5142 0.7530 0.2484; 0.4858 0.4901 0.0015; 0.4858 0.4901 0.5015; 0.5142 0.2530 0.7484; 0.5142 0.2530 0.2484; 0.2642 0.9971 0.7484; 0.2642 0.9970 0.2484; 0.2358 0.7598 0.0016; 0.2358 0.7598 0.5016; 0.2642 0.4970 0.7484; 0.2642 0.4971 0.2484; 0.2358 0.2598 0.0016; 0.2358 0.2598 0.5015", "O": "0.8567 0.8627 0.8750; 0.8876 0.8602 0.6246; 0.8567 0.8627 0.3750; 0.8876 0.8602 0.1246; 0.9324 0.5952 0.8285; 0.8229 0.5959 0.5782; 0.9324 0.5952 0.3285; 0.8229 0.5959 0.0782; 0.8567 0.3627 0.8750; 0.8876 0.3602 0.6246; 0.8567 0.3627 0.3750; 0.8876 0.3602 0.1246; 0.9324 0.0952 0.8285; 0.8229 0.0959 0.5782; 0.9324 0.0952 0.3285; 0.8229 0.0959 0.0782; 0.6067 0.8873 0.8750; 0.6376 0.8898 0.6247; 0.6067 0.8873 0.3751; 0.6376 0.8898 0.1247; 0.6824 0.6548 0.8284; 0.5729 0.6541 0.5782; 0.6824 0.6548 0.3284; 0.5729 0.6541 0.0782; 0.6067 0.3873 0.8751; 0.6376 0.3898 0.6247; 0.6067 0.3873 0.3751; 0.6376 0.3898 0.1247; 0.6824 0.1548 0.8284; 0.5729 0.1541 0.5782; 0.6824 0.1548 0.3284; 0.5729 0.1541 0.0782; 0.3567 0.8627 0.8750; 0.3876 0.8602 0.6246; 0.3567 0.8627 0.3750; 0.3876 0.8602 0.1246; 0.4324 0.5952 0.8285; 0.3229 0.5959 0.5782; 0.4324 0.5952 0.3285; 0.3229 0.5959 0.0782; 0.3567 0.3627 0.8750; 0.3876 0.3602 0.6246; 0.3567 0.3627 0.3750; 0.3876 0.3602 0.1246; 0.4324 0.0952 0.8285; 0.3229 0.0959 0.5782; 0.4324 0.0952 0.3285; 0.3229 0.0959 0.0782; 0.1067 0.8873 0.8750; 0.1376 0.8898 0.6247; 0.1067 0.8873 0.3750; 0.1376 0.8898 0.1247; 0.1824 0.6548 0.8284; 0.0729 0.6541 0.5782; 0.1824 0.6548 0.3284; 0.0729 0.6541 0.0782; 0.1067 0.3873 0.8751; 0.1376 0.3898 0.6247; 0.1067 0.3873 0.3750; 0.1376 0.3898 0.1247; 0.1824 0.1548 0.8284; 0.0729 0.1541 0.5782; 0.1824 0.1548 0.3284; 0.0729 0.1541 0.0782"}}, "notes_on_the_results": {"doubts": ["The methods disagree widely on the polar phase's e33, in C/m²: from -3.7 to -2.05.", "In every method the tetragonal cell has distorted with the cell's own period, and only 0 to 50% of the Hf and Zr that could have eight bonds keep them. That can halve its permittivity."]}, "run_times": ["one phase's search with PET-MAD, and its r²SCAN+rVV10 relaxations in our DFT code, 3 runs (96 atoms): 53 to 91 s each on 4 vCPUs (AMD EPYC).", "one phase's r²SCAN+rVV10 relaxations in our DFT code as a clamped film, with starts and steps from PET-MAD, 3 runs (96 atoms): 84 to 363 s each on 8 vCPUs (Intel Xeon).", "r²SCAN+rVV10 relaxations and responses to fields and strains, for 3 phases, in our DFT code (96 atoms): 3,741 s on 16 vCPUs (AMD EPYC).", "the phases relaxed again in r²SCAN, in our DFT code, with steps from PET-MAD (96 atoms): 172 s on 8 vCPUs (Intel Xeon).", "r²SCAN relaxations and responses to fields and strains, for 3 phases, in our DFT code (96 atoms): 1,385 s on 16 vCPUs (AMD EPYC).", "the phases relaxed again in PBEsol, in our DFT code, with steps from PET-MAD (96 atoms): 229 s on 8 vCPUs (Intel Xeon).", "PBEsol relaxations and responses to fields and strains, for 3 phases, in our DFT code (96 atoms): 1,516 s on 16 vCPUs (Intel Xeon).", "the phases relaxed again in LDA, in our DFT code, with steps from PET-MAD (96 atoms): 108 s on 8 vCPUs (Intel Xeon).", "LDA relaxations and responses to fields and strains, for 3 phases, in our DFT code (96 atoms): 2,266 s on 16 vCPUs (Intel Xeon).", "HSE06 single points in our DFT code, with a search for lower electronic states (96 atoms): 508 s on 16 vCPUs (AMD EPYC)."]}